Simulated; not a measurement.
{"formula": "BeAlSiO4(OH)", "space_group": "P2_1/c", "property": "relaxed structure and ground state", "method": {"name": "HSEsol", "program": "dft", "in_general": "The crystal is relaxed with density functional theory in a plane-wave PAW code, using HSEsol, a hybrid of PBEsol with a quarter of exact exchange at short range, with spin. DFT starts from a learned potential's guess (PET-MAD or PET-OMat) where that lies near the starting structure, and from the starting structure too where the guess goes far. A few collinear magnetic orders are tried wherever a moment survives, and the relaxation keeps the starting symmetry unless such an order lowers it. All this is at 0 K, for perfectly ordered crystals, without zero-point energy, spin–orbit coupling, a Hubbard U or long-range dispersion forces. Here r²SCAN relaxes each crystal first and searches its magnetic orders. HSEsol then relaxes it again on a coarser k-mesh, and its energy is corrected to the usual mesh by the change that r²SCAN shows between the two. In HSE06, where we tested it, that leaves an error of about 2 meV per atom in an insulator, and up to 20 in a metal. Where both functionals give a crystal no moments and a gap of over 0.15 eV, and r²SCAN shows that the coarser mesh displaces its structure, that is corrected in the same way.", "caveats": ["HSEsol keeps HSE06's screening length, which HSE06's authors chose partly by its agreement with 13 solids' measured band gaps, and this crystal may have been among them."]}, "structure": {"cell": {"a": 4.602, "b": 14.243, "c": 4.751, "beta": 100.21}, "sites": [["Be", "4e", 0.043, 0.1989, 0.3268], ["Al", "4e", 0.4579, 0.555, 0.2484], ["H", "4e", 0.5142, 0.2046, 0.478], ["Si", "4e", 0.0365, 0.6002, 0.6767], ["O", "4e", 0.0275, 0.7003, 0.8436], ["O", "4e", 0.1519, 0.6229, 0.3781], ["O", "4e", 0.2635, 0.5321, 0.8815], ["O", "4e", 0.2893, 0.0531, 0.8992], ["O", "4e", 0.3791, 0.1681, 0.342]], "relaxed_in": "HSEsol", "starting_structure": "a measured one from the Crystallography Open Database", "before_relaxation": {"space_group": "P2_1/c", "cell": {"a": 4.634, "b": 14.322, "c": 4.78, "beta": 100.31}, "sites": [["Be", "4e", 0.0429, 0.1994, 0.3259], ["Al", "4e", 0.4571, 0.5553, 0.2488], ["H", "4e", 0.489, 0.198, 0.437], ["Si", "4e", 0.0364, 0.6003, 0.6775], ["O", "4e", 0.0248, 0.6998, 0.8431], ["O", "4e", 0.1521, 0.623, 0.38], ["O", "4e", 0.263, 0.5324, 0.8818], ["O", "4e", 0.2887, 0.0531, 0.8994], ["O", "4e", 0.3794, 0.168, 0.3404]]}}, "values": {"volume_Å3_per_atom": 8.51, "density_g_per_cm3": 3.14, "formation_energy_eV_per_atom": -2.767, "band_gap_eV": 7.53, "least_direct_gap_eV": 7.68, "magnetic_order": "none"}, "measured": ["Measured at an unlisted temperature: a = 4.634 Å, b = 14.322 Å, c = 4.780 Å and β = 100.31° (Hazen et al., American Mineralogist 71, 977, 1986; COD 9001014). The relaxed volume is 1.8% smaller. In the measured cell, the relaxed fractional coordinates put every atom but H within 0.02 Å of its measured place, and every H within 0.23 Å. A measured place of H is often rough, above all where it was found with X-rays, which hardly see H and put it too near the atom that it is bonded to."], "notes_on_the_results": {"notes": ["Relaxed BeAlSiO₄(OH): space group P2_1/c, 36 atoms in the primitive cell, 8.51 Å³ per atom, 3.14 g/cm³", "Neighbours: Be has 4 O (1 at 1.60, 1 at 1.62 and 2 at 1.65 Å) [BeO₄ tetrahedron, angles 104 to 114°]. Al has 6 O at 1.84 to 1.96 Å [AlO₆ octahedron, angles 80 to 99°]. H has 1 O at 0.97 Å, and faces 1 O at 2.13 Å (O–H···O 137°). Si has 4 O (2 at 1.62 and 2 at 1.63 Å) [SiO₄ tetrahedron]. O1 has 1 Si at 1.63 Å and 2 Be at 1.65 Å. O2 has 1 Be at 1.62 Å, 1 Si at 1.63 Å and 1 Al at 1.90 Å. O3 and O4 have 1 Si at 1.62 Å and 2 Al at 1.84 to 1.96 Å. O5 has 1 H at 0.97 Å, 1 Be at 1.60 Å and 1 Al at 1.86 Å. The shortest Be–Si distance is 2.74 Å, Be–Be 2.79 Å, Al–Al 2.83 Å, Be–Al 3.06 Å, Al–Si 3.11 Å and Si–Si 3.30 Å.", "DFT ends in this structure both from the starting structure and from a learned potential's guess. Those two relaxations were in r²SCAN, from whose result HSEsol went on.", "Formation energy: −2.767 eV per atom, from hcp Be (space group P6_3/mmc), fcc Al (space group Fm-3m), H₂ molecules, Si (space group Fd-3m) and O₂ molecules.", "Magnetism: no moments.", "r²SCAN had relaxed the crystal to 8.67 Å³ per atom.", "Band gap (HSEsol): 7.53 eV, indirect, from the zone-boundary point k = (0, 0, 0.5) to Γ. The least direct gap is 7.68 eV, at Γ. On this structure r²SCAN's gap is 6.48 eV, and its least direct gap is 6.62 eV. Here k is in the reciprocal axes of the conventional cell."]}, "run_times": {"this_calculation": ["The learned potential PET-MAD, first guess at the structure, which DFT may not use (36 atoms): 20 s on 4 vCPUs (AMD EPYC).", "r²SCAN single point, 4 runs (36 atoms): from 7 s to 11 s (both of those: 120 k-points) on 16 vCPUs, summing to 37 s.", "r²SCAN single point (36 atoms, 12 k-points): 6 s on 4 vCPUs (Intel Xeon).", "r²SCAN relaxation, 2 runs (36 atoms): 6 s (30 k-points, 5 steps) and 6 s (24 k-points, 7 steps) on 16 vCPUs (AMD EPYC).", "HSEsol relaxation (36 atoms, 12 k-points, 5 steps): 5.5 min on 16 vCPUs (Intel Xeon).", "r²SCAN single point with band energies, 2 runs (36 atoms, 30 k-points): 4 s (bands at 20 k-points) and 10 s (bands at 81 k-points) on 16 vCPUs (AMD EPYC).", "HSEsol single point with band energies (36 atoms, 16 k-points, bands at 1 k-point): 36 s on 16 vCPUs (AMD EPYC).", "Together these used 1.9 vCPU-hours."]}}